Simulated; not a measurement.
{"formula": "K3Ho2YO6", "space_group": "C2/m", "property": "electric field gradients and quadrupole couplings", "method": {"name": "r²SCAN", "program": "our DFT code", "known_error": "In our tests on 74 crystals, 83 quadrupole couplings of various elements lay typically 10% from the measured ones, and within 25% four times in five, though small ones can be far off."}, "notes": ["The gradients are for atoms at rest. Vzz is the tensor's principal value of largest size. A coupling is the size of eQVzz/h, for the isotope's tabulated quadrupole moment Q (Stone, IAEA, INDC(NDS)-0833, 2021). A site's number counts its element's sites in the structure's order.", "Any hyperfine field from the 4f moments of Ho is left out.", "The remaining notes are on the crystal's structure and ground state.", "Ho is calculated as trivalent, with its 4f electrons held in the core, so their moment and levels are left out. Its PAW file is pslibrary's, regenerated with an added f projector that was set by agreement with VASP.", "The gap in r²SCAN is usually too narrow, but the 4f levels that are left out, above all Pr's and Tb's, can really lie inside a wide gap, and make the real one narrower still."], "structure": {"cell": {"a": 5.956, "b": 10.316, "c": 6.5, "beta": 107.78}, "sites": [["K", "2a", 0, 0, 0], ["K", "4g", 0, 0.3331, 0], ["Ho", "4h", 0, 0.1667, 0.5], ["Y", "2d", 0, 0.5, 0.5], ["O", "4i", 0.2269, 0, 0.6857], ["O", "8j", 0.2294, 0.3325, 0.6856]], "relaxed_in": "r²SCAN", "starting_structure": "a calculated one from the Alexandria database"}, "values": {"sites": {"K1": {"Vzz_1e21_V_per_m2": -4.19, "asymmetry": 0.0, "Vzz_axis": "at 44° to its shortest bond (to O)", "isotope": "39K", "quadrupole_coupling_size_MHz": 6.11, "highest_NQR_line_MHz": 3.06}, "K2": {"Vzz_1e21_V_per_m2": -4.19, "asymmetry": 0.0, "Vzz_axis": "at 45° to its shortest bond (to O)", "isotope": "39K", "quadrupole_coupling_size_MHz": 6.11, "highest_NQR_line_MHz": 3.06}, "Ho": {"Vzz_1e21_V_per_m2": null}, "Y": {"Vzz_1e21_V_per_m2": 8.57, "asymmetry": 0.0}, "O1": {"Vzz_1e21_V_per_m2": 0.29, "asymmetry": 0.08, "isotope": "17O", "quadrupole_coupling_size_MHz": 0.182, "highest_NQR_line_MHz": 0.055}, "O2": {"Vzz_1e21_V_per_m2": 0.29, "asymmetry": 0.07, "isotope": "17O", "quadrupole_coupling_size_MHz": 0.178, "highest_NQR_line_MHz": 0.053}}}, "ground_state": {"method": "r²SCAN", "program": "our DFT code", "energy_above_hull_meV_per_atom": 0, "magnetic_order_without_4f_moments": "none"}, "notes_on_the_results": {"notes": ["In 10²¹ V/m², Vzz comes out as +17.5 (asymmetry 0.00) at Ho. That isn't given as a value, since the 4f electrons are frozen as a round shell, which leaves out their own gradient."]}, "run_times": {"this_property": ["Our DFT code, r²SCAN single point with electric field gradients (12 atoms, 200 k-points): 17 s on 4 vCPUs (Intel Xeon)."]}}